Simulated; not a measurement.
{"step": "SiHCl* → SiCl* + H*", "face": "Mo(111)", "about": "Part of a network of reactions for the thermal atomic layer deposition of Mo on itself. The slab was cut from the crystal at rev-vdW-DF2's lattice (a = 3.149 Å), and is 9.7 Å thick, with its lowest 50% of atoms held. In rev-vdW-DF2 its surface energy is 8% above that of the lowest face that was tried, (110). In rev-vdW-DF2's tests of this slab with Cl, CO and an adatom, a finer k-mesh than the energies' moved an energy of adsorption by up to 0.03 eV (1.5%), a wider cell (where the site was the same) by 0.010 eV (0.6%), and more held layers by 0.06 eV (3.7%), where the percentages are of those energies' mean size.", "method": "Plane-wave PAW DFT in our DFT code. rev-vdW-DF2 made the structures and vibrations, from starts that learned potentials proposed, and r²SCAN+rVV10, optB88-vdW and RPBE are single points on those structures. optB88-vdW is close kin to rev-vdW-DF2, so their agreement shows little, and RPBE has no dispersion, so it binds large fragments too weakly. A star marks what is adsorbed. Each fragment is alone in its cell on a clean face, where a film that grows is crowded and rough. Energies are electronic, with no zero-point energy unless they say so. The slab is Mo84, with its lowest 42 atoms held, in a cell of 1.20 nm² by 25 Å, with a dipole correction. Its k-mesh is 2×2 shifted for structures and 3×3 shifted for energies, which are extrapolated from a Gaussian smearing of 0.2 eV. Each energy had a search for lower electronic states. rev-vdW-DF2's also tested for a magnet, and the other methods have spin only where it found one. Wavenumbers are with the slab held still, so by the reduced mass the stretch of a bond to one of its atoms is too low, by up to about half where that atom is much the lighter. Reactants and products are each at their lowest found, and apart, from runs that aren't among those timed here. Atoms count as bonded within 1.22 times the sum of their covalent radii plus 0.1 Å, and hollows of different stacking aren't told apart.", "search": "The learned potential PET-MAD began 18 scans and 40 guesses with the bonds half made, and refined the lowest, which it also tried at 24 other places. Another learned potential climbed from 32 copies of the lowest tops. DFT tried 1 of the lowest paths, and a lower one may exist. Moves between sites and conformers are taken to be faster than the step. One calculator jumped between all these structures, which is the likely cause of any warning on its trajectory's energy.", "known_errors": ["Against 15 barriers of small molecules on Ru, Rh, Ir and NiAl, derived from measurements (three are those of functionals that match molecular beams, one of them RPBE), the mean absolute error was 0.41 eV (46% of the mean size) in rev-vdW-DF2, 0.50 (55%) in r²SCAN+rVV10, 0.35 (39%) in optB88-vdW and 0.16 (18%) in RPBE. On average rev-vdW-DF2 put the 7 from the gas 0.56 eV (77%) too low, the 5 splittings on the surface 0.29 eV (31%) too low and the 3 recombinations 0.28 eV (22%) too high. In rev-vdW-DF2, 29 differences between them of over 0.2 eV (0.87 on average) were 58% off, and 86% had the right sign. So rev-vdW-DF2 missed our pass mark (0.2 eV and 25%, with differences under 50% off and 85% right in sign). RPBE met it. Trends between faces are barely tested. No measured case had a halogen, a precursor or a large ligand, or was on Mo or a silicide.", "A random 162 steps were searched again on PET-MAD alone, about three times as hard and from another seed. In rev-vdW-DF2 its top was over 0.1 eV lower (about 14% of a typical barrier) in 24, and that much higher in 11. Only 10 of the lower ones were converged saddles that lead to the products, and those were at most 0.5 eV lower.", "As a test of the program alone, VASP made r²SCAN+rVV10 single points on the same structures for 1099 steps of smaller fragments without spin. Its barriers differed from our DFT code's by a mean 0.004 eV (0.6% of their mean size), and by at most 0.03."], "outcome": "On the lowest proposed path DFT couldn't converge this step's saddle, so the barrier is only an estimate, which may be too high or too low. The top is no stationary point: DFT relaxed it with its reacting coordinates held where PET-MAD's path was highest, and with springs on any other bond within the adsorbate that was about to part. ", "in_rev-vdW-DF2": {"apart": {"H*": "H to 2 Mo", "SiCl*": "Si to 7 Mo"}, "at_the_top": {"bonds_to_the_slab_Å": {"Si1–Mo(s)": [2.46, 2.58, 2.78], "H2–Mo(s)": [2.05], "Cl3–Mo(s)": [2.46]}, "own_bonds_Å": {"Si1–H2": 1.59, "Si1–Cl3": 2.54}, "bader_charge_e": -0.71, "bader_charges_e": {"Si1": 0.52, "H2": -0.61, "Cl3": -0.62}, "work_function_eV": {"clean": 4.27, "with_it": 4.6}, "d_band_centre_of_the_bonded_atoms_when_clean_eV": -0.12, "largest_move_of_a_slab_atom_Å": 0.13, "wavenumbers_cm-1": "87i 68 75 223 232 283 460 803 1617", "structure_Å": "Si1 0.00 0.00 1.46; H2 -1.52 -0.10 1.91; Cl3 0.60 -2.31 2.36; Mo(s) 0.18 -0.91 -0.82; Mo(s) 1.87 1.10 0.07; Mo(s) -2.38 -0.39 0.08; Mo(s) 0.98 -3.24 0.12"}}, "notes": ["SiHCl* has no energy, as it relaxed to SiH* + Cl*."], "run_times": ["a search for a fragment's poses with the learned potential PET-MAD (87 atoms): 172 s on 16 vCPUs (AMD EPYC).", "a search for a step's saddles with the learned potential PET-MAD (87 atoms): 1,373 s on 16 vCPUs (Intel Xeon).", "rev-vdW-DF2 search for a saddle and its ends in our DFT code, with the learned potential PET-MAD choosing the steps, 2 runs (87 atoms): 1,058 to 1,771 s each on 16 vCPUs (AMD EPYC, Intel Xeon).", "rev-vdW-DF2 relaxation of a slab in our DFT code (84 atoms): 71 s on 16 vCPUs (Intel Xeon).", "rev-vdW-DF2 single point on a slab in our DFT code, with a search for lower electronic states, 3 runs (84 to 87 atoms): 55 to 929 s each on 16 vCPUs (AMD EPYC, Intel Xeon).", "r²SCAN+rVV10 single point on a slab in our DFT code, with a search for lower electronic states, 2 runs (84 to 87 atoms): 183 to 318 s each on 16 vCPUs (AMD EPYC).", "optB88-vdW single point on a slab in our DFT code, with a search for lower electronic states, 2 runs (84 to 87 atoms): 81 to 133 s each on 16 vCPUs (Intel Xeon).", "RPBE single point on a slab in our DFT code, with a search for lower electronic states, 2 runs (84 to 87 atoms): 95 to 168 s each on 16 vCPUs (Intel Xeon).", "searches for saddles and their ends with a learned potential, and not DFT (87 atoms): 28 s on one shared H100.", "rev-vdW-DF2 force constants of an adsorbate by finite differences in our DFT code (87 atoms): 356 s on 16 vCPUs (AMD EPYC)."]}